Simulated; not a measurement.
{"reaction": "[TeF₅(H₂O)]⁻ + F⁻ ⇌ [TeF₆]²⁻ + H₂O", "what": "Binding of F⁻, to give Te(IV) with 6 × fluoride, at a net charge of −2", "ligand": {"name": "fluoride", "as_a_neutral_molecule": "HF", "SMILES_without_its_movable_protons,_and_with_its_donors_numbered": "[F-:1]"}, "about": "An equilibrium in water at 25 °C and infinite dilution, of the sort that decides what wet etches, cleans and polishes dissolve and keep in solution. A complex here has one central atom, and is given in its lowest form found, with whatever number of bound waters that has. Ions and ligands are crossed to fill series, so many of these species would really precipitate, polymerise or react further, or form too slowly to be seen, and none of that is considered.", "series": ["Binding of F⁻, to give M(IV) with 6 × fluoride, at a net charge of −2", "Binding of L, with a charge of −1, to give Te(IV) with 6 × L, at a net charge of −2", "Binding of F⁻, to give Te(IV) with n × fluoride, at a net charge of +4 − n"], "method": {"solvent": "There are two models of the water, both inside a continuum. The fuller one gives each solute 12 explicit outer waters, beyond any that are bound to its centre. The other has no outer waters. The continuum has no hydrogen bonds, and hydrates small or highly charged ions too weakly, so without outer waters a reaction that neutralises charge is often too favourable by many powers of ten.", "structures": "The learned potential OrbMol-v2, with a cheap continuum and corrections from DFT, searched the number of bound waters, the donors, the protons' places, the shape and the conformation. The lowest forms were then relaxed in B3LYP-D4 by PySCF, in C-PCM water with SMD's radii, with def2-SVP on H to F, def2-TZVP on heavier atoms (less the main groups' f functions), and diffuse functions on N, chalcogens and halogens. They were ranked by their free energy in ωB97M-V, the main method, less 8 kJ/mol for each bound water, which is our estimate of its gain from outer waters. The lowest was given outer waters, as were any close second and any likely form with one or two more bound waters, which may last only among outer ones. The lowest of those was then taken, by that method and the potential's vibrations, or by DFT's own where those were in doubt. It's used in every method. The model with no outer waters uses the form from which that cluster was begun, which needn't be its own lowest. Except under its clusters, a species is described below as it is with no outer waters.", "outer_waters": "The learned potential searched about 250 arrangements of the outer waters on that form, and B3LYP-D4 relaxed the whole of the likeliest cluster in which the solute keeps its protons and ligands. Its vibrations are from one-sided differences of DFT's forces, less the potential's estimate of their anharmonic error. A solute X has the chemical potential of X(H₂O)₁₂, less that of (H₂O)₁₂ at a twelfth of the liquid's concentration. One minimum so stands for the liquid's many arrangements. Bound waters may come off as it relaxes, which leaves more than 12 outer ones, and those further ones are subtracted at water's own chemical potential. The solute's conformation isn't searched again among the waters, so it may keep an inner hydrogen bond that they would really open. A free ligand, or an ion with only water's ligands, usually has the mean of two or three independent searches. Any CCSD(T) value with outer waters is ωB97M-V's, plus what CCSD(T) changes in the reaction without them, in which each proton is for this counted as H₃O⁺ less H₂O. There is none if a species has another form among the waters.", "free_energies": "All methods share the terms for nuclear motion: a rigid rotor with B3LYP-D4's unscaled harmonic vibrations, from differences of its forces, with Grimme's free-rotor entropy for modes under about 100 cm⁻¹. Small imaginary wavenumbers, which waters' nearly free turns often give, count as real. The terms include the spin's multiplicity and the symmetry number, which for a complex and its clusters is that of its donors on the nearest ideal polyhedron, halved if it's chiral and its ligand isn't. A linear complex has the whole molecule's, if that is larger. Other forms, conformers and orbital degeneracy aren't counted. Solutes are at 1 mol/L, and water is the pure liquid.", "energies": "Final energies are single points by PySCF, in the def2-TZVPD basis with density fitting, in SMD's continuum of water at 25 °C, with SMD18's radii for Br and I and at least 2 Å for each metal. Elements past Kr have def2's scalar-relativistic core potentials, and there is no other relativity, no spin–orbit coupling and no counterpoise correction. The second continuum is C-PCM, with 1.2 times the van der Waals radii (1.32 Å for H, and at least 2.4 Å for metals) and no surface tensions. The values in a vacuum are on the same structures. There most ions with two or more negative charges don't bind their last electrons, which only the basis holds in. CCSD(T) is a composite estimate of its basis limit in a vacuum, with ωB97M-V's solvation energy added: Hartree–Fock in quadruple zeta, MP2's correlation extrapolated from triple and quadruple zeta (both by PySCF), and Psi4's DLPNO-CCSD(T) less its local MP2 in triple zeta, with its normal cut-offs, but for a tight one on pairs and looser ones on triples. The bases are jun-cc-pV(n+d)Z for H, B to F and Al to Cl, cc-pwCVnZ for the d block, and aug-cc-pwCVnZ less its highest diffuse shell for the heavier p block, with core potentials from Cu on. The d block's outer cores and the heavier p block's d shells are correlated, and other cores are frozen. On 14 small reactions of ours, the local approximation was 0.014 eV (0.6% of their mean size) from canonical CCSD(T) on average, and at most 0.04 eV (3%), and bound every complex a little too weakly.", "water": "With outer waters, a water molecule's chemical potential is the step from (H₂O)₁₂ to (H₂O)₁₃, by the means of about 16 searches of each. Without them, it's that of one molecule in the continuum, at 55.34 mol/L.", "properties": "Charges, spins and Wiberg's bond orders are of ωB97M-V's orbitals in SMD, in intrinsic atomic orbitals that are built on the free atoms' Hartree–Fock orbitals. The frontier levels are that calculation's too, where the lowest empty one is often a diffuse state, and the dipole is about the centre of mass.", "tests": "Of 464 species that were searched again with twice the starts, 13 came out over 14 kJ/mol lower with outer waters, which is 2.5 powers of ten in a constant, and 13 as much higher. The largest fall was 25 kJ/mol. Of 925 searches of outer waters on ions that had several, 1 ended over 25 kJ/mol above their middle one, or the lower of two. Such a stray is left out, but wouldn't be noticed in a complex with a ligand, which nearly always has only one. In 189 reactions with no outer waters, ωB97M-V/def2-QZVPPD was 2.9 kJ/mol from the main method on average (4.2% of their free energies' mean size). In 189 reactions with no outer waters, ωB97M-V by Psi4 was 0.9 kJ/mol from the main method on average (1.3% of their free energies' mean size).", "runs": "The runs below include those on rival forms, whose warnings needn't apply to the forms that are used."}, "results": [{"model": "with 12 outer waters", "equation": "[TeF₅(H₂O)]⁻ + F⁻ ⇌ [TeF₆]²⁻ + H₂O", "known_error": "Against 553 binding constants that were measured, or follow from measured constants, ωB97M-V's values with 12 outer waters were 2.5 powers of ten off on average (50% of their mean size), with a mean error of +1.8. The other methods' average misses were: PBE0-D3(BJ) 3.3, r²SCAN-D4 2.9, CCSD(T) 2.5 (on 131). Between like-charged cases that differ only in the ion or the ligand, the 2741 changes were off by 67% of their measured mean size, and 92% of the 1754 of a power of ten or more had the right sign. Within one oxidation state, the 2708 changes were off by 67% of their measured mean size, and 92% of the 1736 of a power of ten or more had the right sign. The check of ωB97M-V, whose marks were 2 powers of ten, 50% and 85%, was missed. For the 270 with a ligand that we class, like this one, as binding by one donor, the mean error was +0.3, with a standard deviation of 1.9. For the 12 with this case's charges, the mean error was −0.8, with a standard deviation of 2.0. For the 44 with this ligand, the mean error was +0.1, with a standard deviation of 1.5. Too few have this ion to give an error for those.", "scatter": "Independent searches of one solute's outer waters scatter by about 6 kJ/mol, which here is a standard deviation of about 1.5 in the value.", "log₁₀ K of binding": {"ωB97M-V": -3.9, "PBE0-D3(BJ)": -3.6, "r²SCAN-D4": -4.6}, "agreement": "The 3 methods agree in sign, and span 1.0, or 26% of ωB97M-V's value. They share the structures and the model of the water, whose errors aren't in that spread."}, {"model": "with no outer waters", "equation": "[TeF₅]⁻ + F⁻ ⇌ [TeF₆]²⁻", "known_error": "Against 553 binding constants that were measured, or follow from measured constants, ωB97M-V's values with no outer waters were 9.3 powers of ten off on average (185% of their mean size), with a mean error of +9.3. The other methods' average misses were: PBE0-D3(BJ) 10.0, r²SCAN-D4 10.1, LC-ωPBE-D3(BJ) 10.4, CCSD(T) 9.1 (on 188). Between like-charged cases that differ only in the ion or the ligand, the 2741 changes were off by 121% of their measured mean size, and 93% of the 1754 of a power of ten or more had the right sign. Within one oxidation state, the 2708 changes were off by 120% of their measured mean size, and 93% of the 1736 of a power of ten or more had the right sign. The check of ωB97M-V, whose marks were 2 powers of ten, 50% and 85%, was missed. For the 270 with a ligand that we class, like this one, as binding by one donor, the mean error was +6.9, with a standard deviation of 5.1. For the 12 with this case's charges, the mean error was +3.5, with a standard deviation of 5.4. For the 44 with this ligand, the mean error was +14.4, with a standard deviation of 3.7. Too few have this ion to give an error for those.", "log₁₀ K of binding": {"ωB97M-V": -5.1, "PBE0-D3(BJ)": -2.4, "r²SCAN-D4": -0.6, "LC-ωPBE-D3(BJ)": -6.4, "CCSD(T)": -5.4}, "agreement": "The 5 methods agree in sign, and span 5.8, or 114% of ωB97M-V's value. They share the structures and the model of the water, whose errors aren't in that spread.", "in_another_continuum": {"ωB97M-V in C-PCM": -3.1}}], "free_energy's_parts_kJ_per_mol": {"ωB97M-V energy in a vacuum": 212.8, "ωB97M-V SMD solvation": -201.5, "B3LYP-D4 nuclear motion, with spin and symmetry": 17.6, "total with no outer waters": 28.9, "ωB97M-V change to the model with outer waters": -6.5, "total with 12 outer waters": 22.4}, "species": [{"species": "[TeF₅]⁻", "spin": "singlet", "coordination_number": 5, "shape": "distorted square pyramidal", "bonds_to_the_centre": [{"donor": "F", "B3LYP-D4_lengths_Å": [1.943, 2.032, 2.032, 2.034, 2.034], "ωB97M-V_bond_orders": [0.55, 0.47, 0.47, 0.47, 0.47]}], "ωB97M-V_charges_e": {"Te": 2.32, "F, on average": -0.66}, "ωB97M-V_levels_eV": {"highest filled": -10.685, "lowest empty": 0.639}, "ωB97M-V_dipole_D": 5.01, "ωB97M-V_SMD_solvation_energy_kJ_per_mol": -233.4, "CCSD_T1_diagnostic": 0.016, "B3LYP-D4_zero_point_energy_kJ_per_mol": 22.5, "symmetry_number": 4, "searched": {"relaxations by the learned potential": 176, "constitutions ranked by DFT": 4, "forms that DFT began to relax": 8}, "its_clusters_with_outer_waters": [{"its_form_in_this_cluster": {"form": "[TeF₅(H₂O)]⁻", "spin": "singlet", "shape": "octahedral", "donors": {"F": 5, "H₂O": 1}}, "hydrogen_bonds_given_to_the_outer_waters": 2, "hydrogen_bonds_taken_from_them": 6, "ωB97M-V_charge_on_them_e": -0.15, "B3LYP-D4_bonds_to_the_centre_Å": {"F": [1.953, 2.01, 2.059, 2.08, 2.124], "H₂O": [2.796]}, "ωB97M-V_chemical_potential_less_that_with_no_outer_waters_kJ_per_mol": 24.9}]}, {"species": "F⁻", "spin": "singlet", "ωB97M-V_most_negative_donor's_charge_e": -1.0, "ωB97M-V_levels_eV": {"highest filled": -10.196, "lowest empty": 3.901}, "ωB97M-V_dipole_D": 0.0, "ωB97M-V_SMD_solvation_energy_kJ_per_mol": -358.7, "CCSD_T1_diagnostic": 0.0207, "B3LYP-D4_zero_point_energy_kJ_per_mol": 0.0, "symmetry_number": 1, "its_clusters_with_outer_waters": [{"hydrogen_bonds_given_to_the_outer_waters": 0, "hydrogen_bonds_taken_from_them": 5, "ωB97M-V_charge_on_them_e": -0.36, "ωB97M-V_chemical_potential_less_that_with_no_outer_waters_kJ_per_mol": -73.5}, {"hydrogen_bonds_given_to_the_outer_waters": 0, "hydrogen_bonds_taken_from_them": 4, "ωB97M-V_charge_on_them_e": -0.35, "ωB97M-V_chemical_potential_less_that_with_no_outer_waters_kJ_per_mol": -68.4}, {"hydrogen_bonds_given_to_the_outer_waters": 0, "hydrogen_bonds_taken_from_them": 4, "ωB97M-V_charge_on_them_e": -0.33, "ωB97M-V_chemical_potential_less_that_with_no_outer_waters_kJ_per_mol": -70.5}]}, {"species": "[TeF₆]²⁻", "spin": "singlet", "coordination_number": 6, "shape": "octahedral", "bonds_to_the_centre": [{"donor": "F", "B3LYP-D4_lengths_Å": [2.115, 2.118, 2.119, 2.122, 2.122, 2.123], "ωB97M-V_bond_orders": [0.41, 0.4, 0.4, 0.4, 0.4, 0.4]}], "ωB97M-V_charges_e": {"Te": 2.33, "F, on average": -0.72}, "ωB97M-V_levels_eV": {"highest filled": -8.914, "lowest empty": 0.799}, "ωB97M-V_dipole_D": 0.04, "ωB97M-V_SMD_solvation_energy_kJ_per_mol": -793.5, "CCSD_T1_diagnostic": 0.0169, "B3LYP-D4_zero_point_energy_kJ_per_mol": 18.5, "B3LYP-D4_symmetric_stretch_of_the_bonds_to_the_centre_cm⁻¹": 475, "symmetry_number": 24, "searched": {"relaxations by the learned potential": 176, "constitutions ranked by DFT": 1, "forms that DFT began to relax": 5}, "B3LYP-D4_harmonic_wavenumbers_cm⁻¹": "44 53 57 105 105 108 153 156 157 316 317 318 367 368 475", "B3LYP-D4_atoms_Å": "Te 0.000 0.000 0.000; F 0.239 1.543 1.437; F 0.739 1.283 -1.519; F -1.980 0.656 -0.395; F -0.726 -1.290 1.515; F 1.971 -0.661 0.393; F -0.227 -1.549 -1.427", "its_clusters_with_outer_waters": [{"hydrogen_bonds_given_to_the_outer_waters": 0, "hydrogen_bonds_taken_from_them": 7, "ωB97M-V_charge_on_them_e": -0.45, "B3LYP-D4_bonds_to_the_centre_Å": {"F": [1.962, 2.009, 2.025, 2.13, 2.159, 2.457]}, "ωB97M-V_chemical_potential_less_that_with_no_outer_waters_kJ_per_mol": -52.5}], "the_first_cluster's_B3LYP-D4_atoms_Å": "Te 0.000 0.000 0.000; F -0.277 1.496 1.531; F 0.647 0.757 -2.246; F -1.839 0.479 -0.653; F -1.009 -1.032 1.330; F 1.621 -1.005 0.948; F -0.213 -1.712 -1.061; O 0.499 0.773 4.096; H 0.146 1.019 3.217; H 0.847 -0.141 3.969; O 1.523 -1.747 3.526; H 2.430 -1.848 3.852; H 1.618 -1.549 2.566; O 0.375 3.427 -2.034; H 0.398 2.449 -2.147; H 1.222 3.616 -1.565; O 2.816 3.639 -0.696; H 3.057 2.730 -0.985; H 2.473 3.541 0.225; O 0.477 4.541 -4.534; H 0.468 4.127 -3.634; H 1.275 4.191 -4.956; O 3.233 1.042 -1.669; H 3.773 1.023 -2.472; H 2.305 0.895 -1.976; O -0.481 -0.073 -4.462; H -0.030 0.218 -3.627; H 0.039 -0.826 -4.779; O 2.714 2.377 4.095; H 2.670 2.977 4.854; H 1.923 1.784 4.188; O 1.624 3.470 1.767; H 0.910 2.811 1.642; H 2.093 3.160 2.575; O -3.057 -0.841 -3.823; H -2.955 -1.530 -3.128; H -2.133 -0.583 -4.057; O -2.668 -2.729 -1.797; H -1.782 -2.444 -1.497; H -2.539 -3.625 -2.141; O -4.316 1.352 -2.763; H -5.002 1.583 -3.405; H -3.866 0.559 -3.152"}], "run_times": ["a search by a learned potential (OrbMol-v2, with a cheap continuum), with single points and forces by B3LYP-D4 in C-PCM water in PySCF, 2 runs (7 to 9 atoms): 66 to 88 s each on 8 vCPUs (AMD EPYC).", "relaxation of the likeliest forms by B3LYP-D4 in C-PCM water, in PySCF, 3 runs (3 to 9 atoms): 17 to 474 s each on 4 vCPUs (AMD EPYC).", "a search by a learned potential (OrbMol-v2, with a cheap continuum), with single points by B3LYP-D4 in C-PCM water in PySCF (3 atoms): 18 s on 8 vCPUs (AMD EPYC).", "vibrations by B3LYP-D4 in C-PCM water, in PySCF, 3 runs (3 to 7 atoms): 5 to 90 s each on 4 vCPUs (AMD EPYC).", "def2-TZVPD single points in PySCF, in four functionals in SMD water, and in ωB97M-V also in C-PCM and a vacuum, 6 runs (1 to 7 atoms): 8 to 134 s each on 4 vCPUs (AMD EPYC, Intel Xeon).", "a search for forms with more bound waters by a learned potential (OrbMol-v2, with a cheap continuum), with single points by B3LYP-D4 in C-PCM water in PySCF (9 atoms): 31 s on 8 vCPUs (Intel Xeon).", "a search of outer waters by a learned potential (OrbMol-v2, with a cheap continuum), 6 runs (37 to 45 atoms): 409 to 733 s each on 32 vCPUs (AMD EPYC, Intel Xeon).", "relaxation with outer waters by B3LYP-D4 in C-PCM water, in PySCF, 6 runs (37 to 45 atoms): 219 to 1,092 s each on 16 vCPUs (AMD EPYC).", "def2-TZVPD single points in PySCF, in three functionals in SMD water, 3 runs (42 to 45 atoms): 631 to 874 s each on 16 vCPUs (AMD EPYC).", "vibrations with outer waters by B3LYP-D4 in C-PCM water, in PySCF, 6 runs (37 to 45 atoms): 590 to 1,801 s each on 32 vCPUs (AMD EPYC, Intel Xeon).", "single point by B3LYP-D4 in C-PCM water, in PySCF (1 atoms): 10 s on 4 vCPUs (AMD EPYC).", "def2-TZVPD single points in PySCF, in three functionals in SMD water, 3 runs (37 atoms): 510 to 528 s each on 8 vCPUs (AMD EPYC)."]}